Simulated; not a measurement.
{"what": "The least recoil energy that knocks H₂O off a surface, as in sputtering and in the ion step of plasma atomic layer etching", "surface": "hydroxylated monoclinic HfO₂(-111), with 2.3 terminal OH and 2.3 bridging OH per nm², then modified (added HF: 8 in the cell, or 6.1 per nm²)", "kick": "It's given to the group H₂O, led by its O, along the outward normal. All its atoms get the same velocity, whereas a real collision usually hits one. Of a recoil of the O alone, only 89% would be the motion of the group as a whole, so its threshold could be quite different.", "series": "Other records change the material, its ending, the modifier, its coverage, the kicked atoms or the angle.", "method": "Born–Oppenheimer molecular dynamics in plane-wave PAW DFT, with r²SCAN in VASP, a cutoff of 400 eV and no dipole correction. It has Γ alone, Gaussian smearing of 0.08 eV, whose free energy it follows, and the PAW files F, H, Hf_pv and O.", "search": "The kicked atoms are given one common velocity, and the rest start still, at 0 K. Velocity Verlet moves them on VASP's forces, with no thermostat and a time step that keeps each move under about 0.1 Å. As bonds stretch, the electrons are solved again from spin-polarised starts, and a lower state is taken. A trial near the threshold then goes back to about where that state became the lower. The energy that it still gains is added to the outward motion of the kicked atoms and their ligands. A trial ends once the leading atom has turned back, or has come clear, with whatever it carries, by 2.5 Å more than the covalent radii's sum and at least 4 Å, or by 0.8 Å less once it's over the whole slab and pulled by under 0.2 eV/Å. One that does neither in 1.6 ps or 700 steps, or that nears the slab's next image, counts as not leaving. One that is clear counts as leaving if it has energy to spare. That is its kinetic energy along the normal, less the binding that remains and the numerical drift of the total energy, of which a hot molecule, or one with atoms that weren't kicked, is charged only its rise's share. The binding comes from the slab and the fragment calculated apart, each neutral and as it stands. Kicks are tried until one that takes it off and one that doesn't lie within 6%. That assumes that a stronger kick never does less, which can fail where the atom runs into others or can take them with it. Where that seemed likely, a weaker kick was tried too.", "limits": "This is one site and one direction, and counts only the first flight. What leaves is taken to be neutral, and the electrons stay in their lowest state that was found. Their total spin is free to change, which a real flight may be too quick for, and would then cost more. There are no vibrations, which would spread the threshold, and no spin–orbit coupling, which would lower it for a heavy open-shell atom. It isn't the ion energy at which sputtering begins, since an ion passes on only part of its energy, and that has to be turned outwards.", "check_against_measurements": "Three thresholds in r²SCAN were checked against electron-beam damage. A threshold's largest part is the energy to free an atom, which was checked by 24 elements' cohesive energies, without zero-point or spin–orbit terms. In r²SCAN those are a mean of 0.36 eV (6%) off, and the differences between elements 0.51 eV (25%), of which 94% have the right sign. The three thresholds meet the marks that were set beforehand, and those differences miss theirs, of 20%. Neither check has a surface of this sort, so it's unchecked.", "slab": "Hf₃₆F₈H₂₀O₇₈, over 131 Å². The slab was cut from the bulk crystal, with 3 trilayers, of which the lowest is held. Water was split on it, at places that were sought with the learned potential PET-MAD and ranked in r²SCAN+rVV10. Its back has the same ending, which is held too. Of the surface before its modification: A terminal OH can lean over to bridge two Hf at almost no change of energy, so an adsorbate can move it. On the like face of ZrO₂ every OH is bridging. The modified layer is the lowest, in r²SCAN+rVV10 in our DFT code, of those that learned potentials proposed after 15,657 trial structures. A plasma leaves a layer that is less ordered, and often thicker. Its lattice is r²SCAN+rVV10's, from our DFT code. Its free atoms were relaxed in r²SCAN in VASP, to a largest force of 0.04 eV/Å.", "threshold_in_r²SCAN": {"eV": 0.861, "between_eV": [0.8386, 0.8847], "found": "where the spare energy vanishes, by interpolation", "the_O_leaves_just_above_it_as": "H₂O", "ratio_to_the_frozen_removal_energy": 0.94}, "the_kicked_atoms": {"about": "In r²SCAN, before the kick. Bonds are judged by distance, up to 1.25 times the covalent radii's sum, but none is counted between a compound's cations, and only one for an H on a non-metal. Bader's charges scatter by about 0.1 e between like atoms.", "kicked_mass_Da": 18.0, "depth_of_the_O_under_the_highest_atom_Å": 0.0, "bonds_to_the_rest_Å": "none", "bonds_within_the_group_Å": {"O–H": [0.97, 0.98]}, "nearest_contact": "O–H, at 1.58 Å. With no bond by that rule, it may still be held by its charge or by hydrogen bonds.", "Bader_charges_e": {"the_kicked_O": -1.3, "the_whole_group": 0.05}, "the_slab's_gap_on_these_k_points_eV": 4.93}, "frozen_removal_energy": {"about": "The energy to take the kicked atoms far away with every atom frozen, theirs and the slab's, as single points on the r²SCAN structure. The slab and the free atoms are each neutral, and each the lowest that a few starting spins led to. The other methods start from r²SCAN's electronic states, and only rVV10 has long-range dispersion. Nothing relaxes, so it's more than a desorption energy.", "eV": {"r²SCAN": 0.91, "r²SCAN+rVV10": 1.01, "PBEsol": 0.96, "RPBE": 0.57, "HSE06": 0.83}, "the_methods": "agree that it costs energy", "spread_eV": 0.44, "spread_%_of_r²SCAN's": 48.5, "moments_in_r²SCAN_μB": {"free H₂O": 0, "the slab that is left": 0.0}}, "trials_in_r²SCAN": [{"kick_eV": 0.8386, "outcome": "H₂O comes clear, but would fall back", "after_fs": 115, "steps_calculated": 77, "highest_rise_of_the_group's_centre_Å": 2.26, "binding_that_remains_eV": 0.1, "spare_eV": -0.02, "drift_of_the_total_energy_%_of_the_kick": 9.5}, {"kick_eV": 0.8847, "outcome": "H₂O leaves", "after_fs": 106, "steps_calculated": 71, "highest_rise_of_the_group's_centre_Å": 2.25, "binding_that_remains_eV": 0.1, "spare_eV": 0.02, "drift_of_the_total_energy_%_of_the_kick": 9.0}, {"kick_eV": 0.9462, "outcome": "H₂O leaves", "after_fs": 100, "steps_calculated": 67, "highest_rise_of_the_group's_centre_Å": 2.28, "binding_that_remains_eV": 0.1, "spare_eV": 0.08, "drift_of_the_total_energy_%_of_the_kick": 8.6}, {"kick_eV": 1.577, "outcome": "H₂O leaves", "after_fs": 66, "steps_calculated": 44, "highest_rise_of_the_group's_centre_Å": 2.3, "kinetic_energy_along_the_normal_eV": 0.89, "binding_that_remains_eV": 0.1, "spare_eV": 0.71, "drift_of_the_total_energy_%_of_the_kick": 4.6}], "the_slowest_flight_that_left": {"about": "In r²SCAN, after the kick of 0.8847 eV. The rise, the kinetic energy and the pull are along the normal, for the centre of mass of the kicked atoms with any ligands that hung on them, less any that have broken away. Their moment is that within the PAW spheres, which hold only part of it.", "columns": ["fs", "rise_Å", "kinetic_energy_eV", "the_cell's_potential_energy_eV", "pull_back_eV_per_Å", "moment_μB"], "rows": [[17.8, 0.53, 0.72, 0.16, 0.5, 0.0], [37.3, 1.02, 0.49, 0.36, 0.41, 0.0], [61.3, 1.52, 0.32, 0.53, 0.27, 0.0], [91.3, 2.02, 0.22, 0.61, 0.12, 0.0]], "hardest_pull_eV_per_Å": 0.5, "at_a_rise_of_Å": 0.69, "as_H₂O_comes_clear": {"angle_from_the_normal_deg": 28, "kinetic_energy_of_its_sideways_motion_eV": 0.06, "kinetic_energy_of_its_rotation_and_vibration_eV": 0.02, "kinetic_energy_of_the_slab_eV": 0.05, "largest_move_of_an_atom_of_the_slab_Å": 0.47}}, "tests_of_the_method": {"The frozen removal energy in r²SCAN on a shifted 2×2 mesh": {"eV": 0.91, "difference_eV": 0.0, "difference_%": 0.0}}, "structure": {"about": "In Å, with atoms counted from 0.", "cell": [[11.87, 0.0, 0.0], [-4.945, 11.033, 0.0], [0.0, 0.0, 26.5]], "symbols": ["H", "H", "H", "O", "O", "O", "H", "H", "H", "O", "O", "O", "O", "O", "O", "O", "O", "O", "Hf", "Hf", "Hf", "O", "O", "O", "Hf", "Hf", "Hf", "Hf", "Hf", "Hf", "O", "O", "O", "Hf", "Hf", "Hf", "O", "O", "O", "O", "O", "O", "O", "O", "O", "O", "O", "O", "Hf", "Hf", "O", "Hf", "Hf", "O", "O", "O", "O", "O", "O", "Hf", "Hf", "O", "O", "O", "O", "O", "O", "Hf", "Hf", "O", "O", "O", "O", "O", "O", "Hf", "O", "O", "O", "O", "O", "O", "Hf", "O", "Hf", "O", "Hf", "O", "O", "O", "O", "O", "Hf", "Hf", "O", "Hf", "O", "O", "O", "H", "H", "F", "H", "H", "H", "F", "H", "F", "F", "F", "H", "H", "H", "O", "Hf", "O", "Hf", "O", "O", "Hf", "Hf", "O", "O", "O", "Hf", "O", "Hf", "Hf", "O", "Hf", "O", "Hf", "O", "O", "H", "F", "F", "H", "H", "F", "H", "H"], "positions": [[0.148, 4.439, 2.0], [6.411, 8.122, 2.001], [5.751, 0.775, 2.004], [0.933, 4.409, 2.553], [7.196, 8.091, 2.554], [6.536, 0.742, 2.556], [1.708, 5.995, 2.787], [-3.897, 9.674, 2.787], [7.313, 2.317, 2.789], [2.221, 6.74, 3.193], [-3.384, 10.418, 3.194], [7.827, 3.063, 3.194], [-0.62, 7.793, 3.717], [10.59, 0.437, 3.717], [4.985, 4.115, 3.717], [4.84, 7.878, 3.891], [4.18, 0.523, 3.891], [-1.425, 4.201, 3.891], [9.5, 2.307, 4.263], [-1.71, 9.662, 4.263], [3.895, 5.984, 4.263], [2.403, 9.348, 4.307], [8.008, 5.67, 4.308], [1.743, 1.992, 4.309], [-1.849, 6.241, 4.467], [4.416, 9.918, 4.467], [3.756, 2.563, 4.468], [0.655, 3.841, 4.484], [6.92, 7.519, 4.484], [6.26, 0.164, 4.485], [-2.957, 8.05, 4.527], [8.253, 0.694, 4.528], [2.648, 4.372, 4.528], [1.168, 7.764, 4.787], [0.508, 0.409, 4.787], [6.774, 4.087, 4.787], [0.213, 5.793, 5.187], [6.478, 9.47, 5.187], [5.817, 2.116, 5.188], [-0.556, 2.245, 5.378], [5.71, 5.923, 5.378], [0.104, 9.6, 5.378], [2.897, 6.879, 5.728], [-2.708, 10.556, 5.728], [8.502, 3.201, 5.728], [-1.887, 6.472, 6.425], [6.625, 0.165, 6.804], [0.869, 7.665, 6.942], [-0.114, 5.671, 7.298], [5.995, 5.975, 7.577], [4.21, 0.411, 7.527], [-2.69, 10.853, 7.724], [-2.821, 7.467, 7.982], [8.058, 5.468, 8.317], [1.644, 5.644, 8.508], [-1.086, 6.598, 8.858], [6.032, 6.338, 9.578], [-2.353, 10.902, 9.871], [-3.186, 7.377, 10.078], [-3.587, 9.342, 10.705], [-1.119, 6.95, 10.863], [0.904, 7.502, 10.688], [-1.562, 8.937, 11.296], [3.99, 9.423, 14.471], [4.376, 10.148, 6.426], [12.885, 3.839, 6.803], [7.127, 11.337, 6.939], [6.155, 9.33, 7.287], [12.259, 9.658, 7.553], [10.478, 4.092, 7.54], [15.902, 5.356, 7.711], [14.311, 9.162, 8.319], [7.904, 9.319, 8.511], [12.294, 10.041, 9.564], [7.148, 11.162, 10.684], [4.98, 7.164, 11.188], [3.898, 5.014, 14.432], [10.651, 10.767, 13.282], [11.909, 14.194, 13.062], [3.71, 2.797, 6.427], [12.233, -3.522, 6.802], [6.473, 3.982, 6.946], [5.472, 1.993, 7.299], [9.824, -3.271, 7.528], [2.927, 7.177, 7.733], [15.241, -1.994, 7.706], [2.779, 3.792, 7.989], [13.633, 1.799, 8.313], [7.231, 1.963, 8.513], [4.492, 2.896, 8.871], [3.267, 7.233, 9.89], [2.389, 3.696, 10.085], [2.032, 5.684, 10.701], [4.452, 3.255, 10.896], [6.464, 3.806, 10.658], [4.299, -0.164, 11.093], [4.027, 5.242, 11.288], [3.199, 1.668, 11.463], [11.388, 7.016, 13.047], [11.54, 14.944, 13.661], [9.745, 10.359, 13.275], [4.746, 7.212, 13.19], [12.856, 14.051, 13.225], [4.387, 5.821, 14.17], [3.049, 5.158, 13.974], [1.876, 5.902, 12.719], [11.506, 7.944, 13.298], [-3.604, 9.812, 12.708], [6.048, -1.111, 12.016], [6.769, 6.215, 11.995], [10.551, 11.673, 13.617], [4.181, 8.548, 14.066], [12.278, 6.585, 13.108], [9.632, 1.677, 7.716], [2.14, 9.061, 10.398], [0.062, 5.112, 10.93], [-1.23, 3.641, 11.083], [-2.359, 5.376, 11.463], [5.687, 10.747, 13.031], [3.584, 14.531, 7.729], [3.443, 11.136, 7.983], [5.17, 10.233, 8.848], [3.924, 14.551, 9.919], [3.117, 11.077, 10.107], [8.392, 12.737, 10.388], [6.338, 8.736, 10.964], [2.559, 13.032, 10.654], [5.196, 10.471, 10.845], [3.885, 9.022, 11.473], [11.597, 2.301, 7.552], [11.61, 2.678, 9.567], [7.743, 5.379, 10.399], [5.645, 1.392, 10.978], [10.116, 3.206, 13.2], [6.608, 10.436, 13.161], [4.776, 12.562, 11.21], [7.355, 13.627, 11.999], [10.616, 2.421, 13.482], [3.125, 9.67, 14.115], [2.782, 13.392, 12.643], [9.16, 2.951, 13.24], [5.072, 10.25, 13.665]], "held_atoms": [0, 1, 2, 3, 4, 5, 6, 7, 8, 9, 10, 11, 12, 13, 14, 15, 16, 17, 18, 19, 20, 21, 22, 23, 24, 25, 26, 27, 28, 29, 30, 31, 32, 33, 34, 35, 36, 37, 38, 39, 40, 41, 42, 43, 44], "kicked_atoms": [63, 111, 138], "direction_of_the_kick": [0, 0, 1], "moves_of_over_0.2_Å_by_the_end_of_the_trial_at_0.8847_eV": {"O 63": [0.5, -0.07, 2.15], "H 111": [0.1, -0.14, 2.57], "O 118": [0.0, -0.23, 0.05], "H 138": [1.2, -0.01, 3.41], "H 141": [0.11, -0.43, -0.14]}}, "run_times": ["r²SCAN relaxation in VASP (142 atoms): 986 s on 32 vCPUs (AMD EPYC).", "single point in VASP (r²SCAN), 8 runs (139 to 142 atoms): 92 to 478 s each on 32 vCPUs (AMD EPYC, Intel Xeon).", "single points of a free atom or molecule in VASP, in several spin states (r²SCAN), 5 runs (3 atoms): 30 to 47 s each on 16 vCPUs (AMD EPYC, Intel Xeon).", "a leg of a r²SCAN trajectory in VASP, 4 runs (142 atoms): 1,970 to 3,326 s each on 32 vCPUs (AMD EPYC, Intel Xeon).", "single points in VASP (r²SCAN, r²SCAN+rVV10, PBEsol, RPBE), 2 runs (139 to 142 atoms): 273 to 293 s each on 32 vCPUs (AMD EPYC).", "single points of a free atom or molecule in VASP, in several spin states (r²SCAN, r²SCAN+rVV10, PBEsol, RPBE) (3 atoms): 74 s on 16 vCPUs (AMD EPYC).", "r²SCAN single point in VASP, with Bader's charges by critic2 (142 atoms): 136 s on 32 vCPUs (AMD EPYC).", "single points in VASP (r²SCAN, HSE06), 2 runs (139 to 142 atoms): 870 to 960 s each on 32 vCPUs (AMD EPYC, Intel Xeon).", "single points of a free atom or molecule in VASP, in several spin states (r²SCAN, HSE06) (3 atoms): 41 s on 16 vCPUs (AMD EPYC)."]}